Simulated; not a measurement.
{"formula": "Sc6ON2", "space_group": "C2/m", "property": "orbital make-up of the electronic states", "method": {"name": "r²SCAN, with Löwdin's projections of the states", "program": "our DFT code", "known_error": "In our tests on 61 crystals, our DFT code and VASP agreed within 0.05 eV on a centre and 1 point on a share nine times in ten, but another choice of orbitals often changes a share by 10 to 60% of itself, and typically moves a centre by 0.1 eV, or by 0.3 for an early metal's d and 0.7 for a metal's p."}, "notes": ["Our DFT code projects the states on free atoms' orbitals, made orthogonal by Löwdin's method, and our own script averages over energy, so counts and shares are approximate.", "A shell's centre is the mean energy of the middle 80% of its filled states, over all its element's atoms, and its marks are the means around their 10% and 90% points. Its count includes its share of the bonds, so a formally empty shell has one too.", "What a shell has below the lowest energy that is counted, as in the 2s bands of N, O and F, is left out, so its count can be short.", "Energies are from the Fermi level, and states are counted down to −12 eV. A shell may have gaps between its marks, so its centre is a mean and needn't be a level. Weight in a distant band can pull a mark far out, and the centre too.", "Densities of states are of both spins, and are converged to about 5%, except beside narrow peaks and in dips. Those at the Fermi level are averaged over about 0.1 eV, so beside a steep edge they take in its tail.", "The rest of the states lies in shells that aren't named, such as most elements' outer s, or in no orbital, as between the atoms. Most metals' empty p shells aren't projected on, so their neighbours' counts and shares take in part of that weight.", "The d shell of Sc is wide enough to take in part of the neighbours' states, so its weight in the filled states and at the Fermi level can be too high."], "caution": "The crystal's structure or ground state is in some doubt; see the notes after the results.", "values": {"filled_shells": {"Sc 3d": {"electrons_per_atom": 1.7, "centre_eV": -1.92, "lower_mark_eV": -5.6, "upper_mark_eV": -0.2}, "O 2p": {"electrons_per_atom": 5.0, "centre_eV": -6.72, "lower_mark_eV": -7.1, "upper_mark_eV": -5.9}, "N 2p": {"electrons_per_atom": 4.2, "centre_eV": -4.39, "lower_mark_eV": -5.2, "upper_mark_eV": -3.5}}, "states_at_the_fermi_level_per_eV_per_atom": 0.55, "mean_states_per_eV_per_atom_in_ranges_from_the_fermi_level": {"−1.5 to 0 eV": 0.56, "−0.3 to 0 eV": 0.71, "0 to 0.3 eV": 0.37, "0 to 1.5 eV": 0.64}, "shares_at_the_fermi_level_percent": {"Sc 3d": 93, "N 2p": 1, "the rest": 6}, "states_at_the_fermi_level_per_eV_per_atom_of_its_element": {"Sc 3d": 0.77, "O 2p": 0.021, "N 2p": 0.029}}, "structure": {"cell": {"a": 14.039, "b": 3.216, "c": 6.475, "beta": 103.8}, "sites": [["Sc", "4i", 0.1636, 0, 0.0952], ["Sc", "4i", 0.1702, 0, 0.5712], ["Sc", "4i", 0.4956, 0, 0.7568], ["O", "2a", 0, 0, 0], ["N", "4i", 0.3341, 0, 0.6685]], "relaxed_in": "r²SCAN", "starting_structure": "a calculated one from the Alexandria database"}, "ground_state": {"method": "r²SCAN", "program": "our DFT code", "energy_above_hull_meV_per_atom": 95, "magnetic_order": "antiferromagnetic"}, "notes_on_the_results": {"notes": ["Within 1.5 eV of the Fermi level the density of states, per eV and atom and averaged over about 0.1 eV, is highest (1.26) at +0.70 eV. It stays above half of that from +0.48 to +0.97 eV. Within 1.5 eV of the Fermi level it is lowest (0.27) at +0.30 eV.", "The remaining notes are on the crystal's structure and ground state.", "Only some starts reach its moments, and DFT often gives such a metal moments that the real one lacks, so this one's may not be real."]}, "run_times": {"this_property": ["Our DFT code, r²SCAN single point with density of states (9 atoms, 726 k-points, 4,851-point k-mesh for the density of states, spin-polarised): 4.5 min on 16 vCPUs (AMD EPYC)."]}}